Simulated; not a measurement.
{"formula": "Hf2CuP", "space_group": "P2_1/m", "property": "relaxed structure and formation energy", "method": {"name": "r²SCAN", "program": "dft", "known_error": "On compounds other than oxides and halides in our tests, it missed measured formation enthalpies by 0.06 eV per atom and volumes by 1.6% on average. Its competing phases and elements may have used any of our builds. Put on one zero, their energies agreed within 0.13 meV per atom in nine of ten, but about one magnetic run in fifty ended in another state."}, "notes": ["A learned potential took the relaxation's first steps, and DFT finished it. No distortion of lower symmetry was looked for, except any that an order of spins or orbitals brings, so the crystal may be unstable against one.", "The values with spin–orbit coupling rest on a further run, with no atom moved. All the others leave it out.", "The hull is built from a list of measured and predicted phases of these elements, in the same method. Most of those were relaxed by a learned potential and then loosely by DFT, which in a few left the potential's cell as it was.", "In our tests the cohesive energies of 22 transition metals missed by 0.4 eV per atom on average, and a compound carries its elements' errors in proportion.", "The states at the Fermi level are averaged over about 0.1 eV.", "A label such as Hf1 counts that element's sites, in the structure's order.", "The formation energy is relative to hcp Hf, fcc Cu and black P (measured enthalpies usually start from red P or else from white P, which lies higher).", "Our list of phases has no other structure of this formula, so none was compared."], "structure": {"cell": {"a": 5.211, "b": 3.591, "c": 7.47, "beta": 110.14}, "sites": [["Hf", "2e", 0.2185, 0.25, 0.4249], ["Hf", "2e", 0.724, 0.25, 0.928], ["Cu", "2e", 0.6395, 0.25, 0.2866], ["P", "2e", 0.1378, 0.25, 0.7904]], "relaxed_in": "r²SCAN", "before_relaxation": {"source": "a calculated one, made by putting other elements into a structure from the Materials Project or the Crystallography Open Database and relaxing it with the learned potential PET-OMat", "space_group": "P2_1/m", "cell": {"a": 5.235, "b": 3.62, "c": 7.462, "beta": 110.42}, "sites": [["Hf", "2e", 0.2184, 0.25, 0.4244], ["Hf", "2e", 0.7278, 0.25, 0.928], ["Cu", "2e", 0.6411, 0.25, 0.2869], ["P", "2e", 0.1404, 0.25, 0.7892]]}}, "values": {"formation_energy_eV_per_atom": -0.865, "energy_above_hull_meV_per_atom": 0, "cohesive_energy_eV_per_atom": 5.87, "band_gap_eV": 0.0, "states_at_fermi_level_per_eV_per_atom": 0.51, "unenhanced_sommerfeld_coefficient_mJ_per_K2_per_mol_of_atoms": 1.19, "density_g_per_cm3": 11.42, "volume_Å3_per_atom": 16.41, "magnetic_order": "none", "formation_energy_with_spin_orbit_eV_per_atom": -0.865, "band_gap_with_spin_orbit_eV": 0.0, "states_at_fermi_level_with_spin_orbit_per_eV_per_atom": 0.51, "dimensions_of_bonding": 3, "is_polar": false, "nearest_neighbours_Å": {"Cu–P": 2.32, "Hf–P": 2.67}, "neighbours": {"Hf1": "3 P (2 at 2.68 and 1 at 2.90 Å), 4 Cu (2 at 2.71, 1 at 2.73 and 1 at 2.83 Å) and 8 Hf (4 at 3.29, 2 at 3.38 and 2 at 3.59 Å)", "Hf2": "4 P (2 at 2.67, 1 at 2.69 and 1 at 2.87 Å), 3 Cu (2 at 2.70 and 1 at 2.86 Å) and 8 Hf at 3.24 to 3.59 Å", "Cu": "2 P at 2.32 Å (102° apart) and 7 Hf at 2.70 to 2.86 Å", "P": "2 Cu at 2.32 Å (102° apart) and 7 Hf at 2.67 to 2.90 Å"}, "shortest_distances_of_other_pairs_Å": {"Cu–Cu": 3.59}, "lowest_mixture_of_other_formulas": [{"formula": "Hf3P2", "space_group": "Pnma", "share_of_atoms": 0.357, "formation_energy_eV_per_atom": -1.26, "structure_is_from": "the Materials Project"}, {"formula": "Hf2Cu7", "space_group": "C2/m", "share_of_atoms": 0.321, "formation_energy_eV_per_atom": -0.168, "structure_is_by_analogy": true}, {"formula": "Hf2P", "space_group": "Pnnm", "share_of_atoms": 0.321, "formation_energy_eV_per_atom": -1.096, "structure_is_from": "the Materials Project"}], "energy_above_that_mixture_meV_per_atom": -9}, "notes_on_the_results": {"notes": ["Through its 3 P, Hf1 shares edges with 3 Hf, and corners with 12 Hf (Hf–P–Hf 75 to 150°). Through its 4 P, Hf2 shares edges with 5 Hf, and corners with 14 Hf (Hf–P–Hf 75 to 150°). That count leaves out Cu.", "The relaxed crystal is itself among the listed phases, one from Alexandria.", "No lower state came from starting with parallel or opposed spins."]}, "run_times": {"relaxation_and_ground_state": ["The learned potential PET-MAD, first guess at the structure, which DFT may not use (8 atoms): 12 s on 4 vCPUs (Intel Xeon).", "r²SCAN single point, 8 runs (8 atoms): from 13 s (80 k-points, spin-polarised) to 35 s (240 k-points, spin-polarised, light settings) on 4 vCPUs (AMD EPYC), summing to 3.2 min.", "r²SCAN single point, 3 runs: from 13 s (8 atoms, 672 k-points) to 17 s (16 atoms, 120 k-points, spin-polarised, light settings) on 16 vCPUs (AMD EPYC), summing to 46 s.", "r²SCAN relaxation (8 atoms, 270 k-points, 5 steps): 15 s on 16 vCPUs (AMD EPYC).", "r²SCAN single point with band energies (8 atoms, 324 k-points, bands at 481 k-points): 13 s on 16 vCPUs (AMD EPYC).", "r²SCAN single point with density of states (8 atoms, 144 k-points, 1,152-point k-mesh for the density of states): 13 s on 16 vCPUs (AMD EPYC).", "r²SCAN+SOC single point with density of states (8 atoms, 144 k-points, 1,152-point k-mesh for the density of states): 45 s on 16 vCPUs (AMD EPYC).", "Together these used 49 vCPU-minutes."]}}